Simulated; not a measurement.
{"series": "Ru(EtCp)(dmpd)* + O* → Ru(dmpd)* + cyclo[C(CH2CH3)(O)CHCHCHCH]* (dmpd is 2,4-dimethylpentadienyl, C7H11) (EtCp is ethylcyclopentadienyl, C7H9) on Ru(0001)", "what_changes": "the layer that covers the face", "about": "These values are gathered from the members' own records, and the series may have further members that aren't given here. A pair of members is compared in the methods that have both. The methods disagree on it if two put it in opposite orders, each by more than any stated margin, and it's otherwise too close to tell if one is within that margin. Signs are counted likewise. A percentage is null where the mean size is within the margin. Agreement between methods doesn't show that they're right.", "quantities": [{"quantity": "the top above the reactants, in eV", "methods_and_checks": ["Plane-wave PAW DFT. rev-vdW-DF2 made the structures and vibrations, from starts that learned potentials proposed, and r²SCAN+rVV10, optB88-vdW and RPBE are single points on those structures. optB88-vdW is close kin to rev-vdW-DF2, so their agreement shows little. RPBE has no dispersion, so it binds large fragments too weakly, to the slab and to each other. A star marks what is adsorbed. Energies are electronic, with no zero-point energy unless they say so. PET-MAD ran with D3 dispersion. A covered cell keeps its whole layer, and no barrier to getting through that is counted. Against 15 barriers of small molecules on Ru, Rh, Ir and NiAl, derived from measurements (three are those of functionals that match molecular beams, one of them RPBE), the mean absolute error was 0.41 eV (46% of the mean size) in rev-vdW-DF2, 0.50 (55%) in r²SCAN+rVV10, 0.35 (39%) in optB88-vdW and 0.16 (18%) in RPBE. On average rev-vdW-DF2 put the 7 from the gas 0.56 eV (77%) too low, the 5 splittings on the surface 0.29 eV (31%) too low and the 3 recombinations 0.28 eV (22%) too high. In rev-vdW-DF2, 29 differences between them of over 0.2 eV (0.87 on average) were 58% off, and 86% had the right sign. So rev-vdW-DF2 missed our pass mark (0.2 eV and 25%, with differences under 50% off and 85% right in sign). RPBE met it. Trends between faces are barely tested. No measured case had a halogen, a precursor or a large ligand, or was on Mo or a silicide. That check is of clean faces. Among spectators only two values were checked, water's binding among O on Ru and CO's barrier to burning among O on Rh (with 0.44 of a layer, against the measured 0.5), and the mean absolute error was 0.18 eV (20% of the mean size) in rev-vdW-DF2, 0.33 (37%) in r²SCAN+rVV10, 0.18 (21%) in optB88-vdW and 0.27 (30%) in RPBE. These are too few for a pass."], "members": [{"member": "none", "note": "On the lowest proposed path DFT couldn't converge this step's saddle, so the barrier is only an estimate, which may be too high or too low.", "r²SCAN+rVV10": 2.69, "optB88-vdW": 2.34, "RPBE": 2.87}, {"member": "O*, 8 in the cell, or 5.0 a nm²", "note": "The reactants are still whole on both sides of this saddle, so it only changes how they're bound. Its own record lists doubts.", "rev-vdW-DF2": 2.0, "r²SCAN+rVV10": 2.09, "optB88-vdW": 1.89, "RPBE": 1.92}]}]}